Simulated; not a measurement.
{"formula": "MgCdSe2", "space_group": "P3m1", "property": "point defect", "of": {"defect": "interstitial H"}, "method": {"name": "HSE06 supercell at one k-point, with the atoms held where r²SCAN+rVV10 left them after a search in PBEsol, and corrected for its size", "program": "VASP 6.6.1, with our DFT code for the band gap and the permittivities, and pydefect 0.10.1 for the correction", "known_error": "Hydrogen's levels were 0.09 eV from measured ones on average in eight semiconductors."}, "notes": ["Charges from +1 to −1 were calculated, in a supercell of 48 atoms whose images lie 11.0 Å apart. There, at one mean-value k-point, away from Γ, VASP relaxed twelve defect structures with PBEsol, and then, with r²SCAN+rVV10, the best at each charge that the defect held. A relaxation stops, often at its first step in the second functional, once it is predicted to gain under 4 meV more in the first or 8 meV in the second, and that gain is counted. One that runs out of steps may have up to 50 meV left. The size correction (after Kumagai and Oba) uses a static permittivity of 7.8 to 8.2 by axis.", "Only its likeliest places were calculated, so a lower one may have been missed. Only the nearest neighbours are listed, so longer bonds may be left out.", "The remaining notes are on the crystal's structure and ground state.", "The gap in r²SCAN+rVV10 is typically 20 to 30% too narrow, by our tests."], "values": {"host_band_gap_eV": 2.36, "stable_charges": [1, -1], "transition_levels": [{"charges": "+1/-1", "above_valence_band_eV": 1.73, "below_conduction_band_eV": 0.63}]}, "structure": {"cell": {"a": 4.262, "c": 6.922}, "sites": [["Mg", "1a", 0, 0, 0], ["Cd", "1b", "1/3", "2/3", 0.4932], ["Se", "1a", 0, 0, 0.6285], ["Se", "1b", "1/3", "2/3", 0.1111]], "relaxed_in": "r²SCAN+rVV10", "starting_structure": "a calculated one from the Open Quantum Materials Database"}, "ground_state": {"method": "r²SCAN+rVV10", "program": "our DFT code", "energy_above_hull_meV_per_atom": 13, "magnetic_order": "none"}, "notes_on_the_results": {"notes": ["VASP then ran HSE06 on three of the defect's structures and on the perfect cell, with the atoms held. Those are the states that were stable in r²SCAN or might become so, and the hybrid hasn't tested any other charge. The valence-band top is the perfect cell's highest level, moved by r²SCAN's step from its k-point to the true top, and the gap of 2.4 eV is HSE06's by our DFT code.", "As the Fermi level rises through the gap, the defect's charge goes from +1 to −1. (+1/−1) lies 1.73 eV above the valence-band top and 0.63 eV below the conduction-band bottom. It takes more than one electron at once (negative U), and there the charge 0 lies 0.60 eV higher by a hydrogen-like estimate.", "Counting from the valence-band top, the study from r²SCAN+rVV10's energies, in the same gap, has (+1/−1) at 1.60 eV.", "At a charge of +1, it has 1 Se at 1.47 Å, and one Mg atom has moved 1.4 Å away from it. At a charge of −1, it has 3 Mg at 2.04 Å."]}, "run_times": {"this_property": ["Our DFT code, r²SCAN single point, 2 runs (4 atoms): 7 s (108 k-points) and 9 s (450 k-points) on 4 vCPUs (AMD EPYC).", "Our DFT code, r²SCAN single point with band energies, 2 runs (4 atoms, 108 k-points): 6 s (bands at 3 k-points) and 8 s (bands at 69 k-points) on 4 vCPUs (AMD EPYC).", "Our DFT code, HSE06 single point (4 atoms, 108 k-points): 12 s on 16 vCPUs (Intel Xeon).", "Our DFT code, r²SCAN single point with band energies (4 atoms, 240 k-points, bands at 4 k-points): 10 s on 4 vCPUs (Intel Xeon).", "Our DFT code, r²SCAN DFPT Γ-point phonons, permittivity and Born charges with their ground state (4 atoms, 196 k-points, further k-points of its own for the field's response): 58 s on 4 vCPUs (Intel Xeon).", "pydefect, finite-size charge corrections, 14 runs: 2 to 3 s each on 4 vCPUs (AMD EPYC), summing to 29 s.", "Its runs, timed or not, include those on the perfect crystal, and the semilocal search for the defect's structures."]}}